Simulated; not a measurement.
{"formula": "K2UTiSe4", "space_group": "P2/m", "property": "magnetic ground state among collinear orders", "method": {"name": "r²SCAN+rVV10", "program": "dft", "known_error": "On compounds of Ce, Yb and the actinides in our tests, it told rightly whether a magnet has a net moment or is an antiferromagnet in 29 of 41, and gave moments to 30 of 43 that have no magnetic order. Its competing phases and elements may have used any of our builds. Put on one zero, their energies agreed within 0.13 meV per atom in nine of ten, but about one magnetic run in fifty ended in another state."}, "notes": ["The moments are spins alone, and a site's is that within a sphere whose radius is about 0.4 of its atom's shortest bond.", "A label such as Se1 counts that element's sites, in the structure's order.", "The values with spin–orbit coupling rest on a further run, with no atom moved and the spins started along c. All the others leave it out. A small change in an actinide's spin doesn't show that the coupling matters little.", "A partly filled 5f shell has several states in r²SCAN, and a calculation can end in one that is up to 0.1 eV per atom above the lowest, with another gap and another ranking of the magnetic orders.", "The moments on uranium are the spins alone, without the orbital moment, which opposes the spin and is usually as large or larger. The real moments on uranium, and their order, may be quite different, or they may vanish.", "r²SCAN puts the filled 5f levels of uranium too high and the empty ones too low, so the real gap may be much wider than r²SCAN's.", "The ground state's two gaps alone don't show whether spin–orbit coupling has inverted the bands.", "With spin–orbit coupling a gap in r²SCAN+rVV10 is usually too narrow, unless the bands are inverted, so it needn't be nearer the real one than the gap without."], "caution": "Some of these results are doubtful; see the notes after them.", "structure": {"cell": {"a": 6.928, "b": 4.109, "c": 7.945, "beta": 107.5}, "sites": [["K", "1a", 0, 0, 0], ["K", "1e", 0.5, 0.5, 0], ["U", "1f", 0, 0.5, 0.5], ["Ti", "1g", 0.5, 0, 0.5], ["Se", "2m", 0.2498, 0, 0.7096], ["Se", "2n", 0.2823, 0.5, 0.3043]], "relaxed_in": "r²SCAN+rVV10", "starting_structure": "a calculated one from the Alexandria database"}, "values": {"magnetic_order": "ferromagnetic", "kind_of_order_is_decided_in_this_method": false, "net_moment_μB_per_formula_unit": 4.0, "magnetisation_T": 0.22, "site_moments_μB": {"U": 2.31, "Ti": 1.26, "Se1": -0.04, "Se2": -0.06}, "with_spin_orbit": {"sizes_of_spin_moments_μB": {"U": 2.17, "Ti": 1.27}, "net_spin_moment_μB_per_formula_unit": 3.9}, "without_it_on_the_same_k_points": {"sizes_of_spin_moments_μB": {"U": 2.31, "Ti": 1.26}, "net_spin_moment_μB_per_formula_unit": 4.0}, "list_of_orders_from_another_structure_or_filling": [{"order": "spins opposed in none of the Ti–U pairs at 4.03 Å, none of the U–U pairs at 4.08 Å and all of the Ti–U pairs at 7.95 Å", "energy_meV_per_magnetic_atom": -0.2}, {"order": "spins opposed in none of the Ti–U pairs at 4.03 Å, none of the U–U pairs at 4.08 Å and half of the Ti–U pairs at 7.95 Å", "energy_meV_per_magnetic_atom": -0.1}, {"order": "parallel spins", "energy_meV_per_magnetic_atom": 0}, {"order": "Ti opposed to U (spins opposed in all of the Ti–U pairs at 4.03 Å, none of the U–U pairs at 4.08 Å and all of the Ti–U pairs at 7.95 Å)", "energy_meV_per_magnetic_atom": 101}]}, "ground_state": {"method": "r²SCAN+rVV10", "program": "dft", "energy_above_hull_meV_per_atom": 14}, "notes_on_the_results": {"notes": ["By their coarse meshes of k-points, the list's energies can be several meV off.", "The runs in the list of orders had another structure, spin state or filling of the orbitals than the ground state, so their energies don't measure the coupling of its spins.", "The magnetic order is undecided, since an order that lay near or below parallel spins in rougher runs has no final run on this structure. The values are for the lowest that has one.", "This is the lowest state found from 12 collinear starts. The list's distances and energies, per U or Ti atom, are from rougher runs with fewer k-points, on the structure to which parallel spins first relaxed. With the two compared states relaxed and with the full k-points, the best other state (spins opposed in 1/4 of the Ti–U pairs at 4.03 Å, half of U–U at 4.08 Å and 1/4 of Ti–U at 7.95 Å) lies 30 meV per U or Ti atom higher. The list leaves out further states, from +2.6 up.", "Parallel spins gain 33 meV per U or Ti atom in another structure, to which an opposed order led. Much of that gain may come from another filling of the f orbitals, and not from the atoms' moves.", "Another order, which lay 0.2 meV per U or Ti atom below parallel spins in the rougher runs, has no final run on this state's structure. So their lead may be smaller."]}}